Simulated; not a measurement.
{"formula": "MnCoRuZn", "space_group": "F-43m", "property": "plasma frequency and Fermi velocity", "method": {"name": "r²SCAN", "program": "The DFT code and BoltzTraP2 26.3.1", "known_error": "In our tests on 28 metals, its plasma frequencies missed the measured ones by 13% in the median and were mostly too high, most of all in the magnets Fe and FeSn, at 1.7 and 2.6 times the measured."}, "notes": ["BoltzTraP2 interpolated the bands from 213 irreducible k-points. The sums over the Fermi surface are at 300 K, without spin–orbit coupling, averaged over magnetic domains. The plasma frequency is Drude's, unscreened. All electrons are taken to have one mean free path λ, which isn't calculated. Correlations that make electrons heavier are left out.", "These are the figures of the magnetic order that is given, and can change much with that order.", "The remaining notes are on the crystal's structure and ground state.", "r²SCAN puts the magnetic metals Cr, Fe and Co too low in energy beside many of their compounds, so one that has been made can seem unstable, most of all where that element is among its competing phases.", "r²SCAN can give a metal moments that are too large, or that the real one lacks, and can choose the wrong order."], "caution": "The crystal's structure or ground state is in some doubt; see the notes after the results.", "values": {"plasma_frequency_eV": 2.39, "rms_fermi_velocity_1e5_m_per_s": 1.76, "resistivity_times_mean_free_path_1e-16_ohm_m2": 17.1}, "structure": {"cell": {"a": 5.866}, "sites": [["Mn", "4a", 0, 0, 0], ["Co", "4c", 0.25, 0.25, 0.25], ["Ru", "4d", 0.75, 0.75, 0.75], ["Zn", "4b", 0.5, 0.5, 0.5]], "relaxed_in": "r²SCAN", "starting_structure": "a calculated one from the Open Quantum Materials Database"}, "ground_state": {"method": "r²SCAN", "program": "dft", "energy_above_hull_meV_per_atom": 137, "magnetic_order": "antiferromagnetic"}, "notes_on_the_results": {"notes": ["On their own k-mesh, these sums have 0.88 states per eV and atom at the Fermi level.", "The remaining notes are on the crystal's structure and ground state.", "In its magnetic order, a distortion strains the crystal by up to 0.9% and shifts atoms by up to 0.03 Å, which is averaged out in the structure that is given."]}, "run_times": {"this_property": ["r²SCAN single point with band energies, 3 runs (8 atoms, 864 k-points, spin-polarised): from 14 s (bands at 98 k-points) to 35 s (bands at 213 k-points) on 16 vCPUs, summing to 81 s.", "BoltzTraP2, band interpolation and Boltzmann transport, 2 runs (8 atoms, 12 bands): 5 s (98 irreducible k-points) and 5 s (213 irreducible k-points) on 4 vCPUs (Intel Xeon).", "Together these used 22 vCPU-minutes."]}}